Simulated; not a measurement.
{"what": "Modifying a surface, as before an etch: added Cl, on bare Cu(110)", "coverage": "1 Cl atom in the cell, which is 1.4 per nm², or 1/8 for each (1×1) cell of the unreconstructed face", "series": "The coverage changes, through 1, 2, 4, 6, 8 and 12 in the cell.", "method": "Plane-wave PAW DFT in our DFT code, with a smooth cutoff centred on 570 eV, a Γ-centred 3×5 mesh, a dipole correction, and Gaussian smearing of 0.2 eV, extrapolated to zero. Slabs and gases were relaxed in r²SCAN+rVV10. RPBE and rev-vdW-DF2 are single points on the r²SCAN+rVV10 structures and lattice, and of those only rev-vdW-DF2 has dispersion. The cell keeps the untreated lattice, so a modified layer can be strained. Energies have no zero-point, thermal or spin–orbit terms, and none is a barrier. Each slab's energy had a search for lower electronic states, spin-polarised ones included. Each gas is the lowest of a few shapes, in each functional's own lowest spin, which needn't be the measured ground state.", "starting_surface": "Cu₆₄, over 71.7 Å². The slab was cut from the bulk crystal, with 8 atomic layers. The lowest 3 are held at the bulk's places.", "search": "Basin hopping with short anneals, on the learned potentials PET-MAD-XS and PET-MAD-S (1.6), which have no spin, tried 5,987 structures, with the added atoms on the surface, in its bonds and beneath it. The lowest structures with other added elements were also tried here, first on a learned potential. The surface's own atoms could move, but none was added or lost. A structure didn't count if a molecule had come off, if two like added atoms had bonded, if one lay among the held atoms, or if it stood over 6 Å above the starting top. DFT calculated 10 of them and relaxed 2, with PET-MAD-S choosing the optimiser's steps. DFT ranked them without spin, apart from the few that had a search for lower states. The lowest in this cell needn't be the real surface's form, nor one that it can reach.", "known_errors": "This kind's check against measurements passed for structures, and missed for energies and levels. In r²SCAN+rVV10, 25 bond lengths of adatoms on metals, Si and Ge were off by a mean 1.3% (0.03 Å), and the commonest site was right in all 30 layers, though for I on Ni(100) the lowest structure was a rebuilt one, and not the measured overlayer. It overbound H, O, Cl and I on metals by a mean 12% of the bond to the free atom (0.41 eV in 14 cases, against a mark of 8%), and by 28% in the four with a halogen. On those 14, rev-vdW-DF2 erred by 12% and RPBE by 5%. They take the lowest calculated coverage, which can be below the measured one. In r²SCAN+rVV10, eight changes of a work function, ionisation energy or electron affinity were off by a mean 38% (0.51 eV, against a mark of 25%), and 11 of 12 measured signs were right. The largest error was 87% (2.6 eV), for O on diamond, where the search found a rebuilt layer that the real surface needn't have. Against nine measured enthalpies of reactions among main-group gases, the bare electronic energies were off by a mean 2% (0.16 eV) in r²SCAN+rVV10, 8% in RPBE, 5% in rev-vdW-DF2 and 2% in HSE06. Against four of tungsten's fluorides, which also lack spin–orbit coupling, r²SCAN+rVV10 overbound by a mean 7% (0.9 eV). Removal energies haven't been checked against measurements, and aren't etch rates. They can jump by several eV between coverages, with how well the hole heals. Of about 1,600 whose remaining atoms another calculation also reached, a fifth were over 10% lower with the rest in its lowest known form. RPBE's removal energies can be far below the others'. In one test each on Si, TiN and HfO₂, relaxing the slabs in RPBE at its own volume raised them by 1, 5 and 19% (up to 0.65 eV), which closed under a fifth of that difference. A second search, twice as hard and from another seed, ended over 0.05 eV a cell above or below the first in 3 of 78 plain overlayers, and in 33 of 76 rebuilt layers. Those 33 differed by a median 3% of the mean reaction energy (0.04 eV), and four by over 10%. On the same structures and one k-point, VASP differed from our DFT code by a mean 0.7% in both 173 reaction energies (0.01 eV) and 100 removal energies (0.03 eV).", "lowest_structure_in_r²SCAN+rVV10": "The added atoms lie on the surface, and break none of its back bonds.", "reaction_energies_eV (negative is downhill)": [{"reaction": "1/2 Cl₂(g) → Cl(surface)", "mean_from_the_starting_surface": {"r²SCAN+rVV10": -2.54, "RPBE": -1.84, "rev-vdW-DF2": -2.18}, "methods_on_its_sign": "they agree"}, {"reaction": "Cl(g) → Cl(surface)", "mean_from_the_starting_surface": {"r²SCAN+rVV10": -3.85, "RPBE": -3.13, "rev-vdW-DF2": -3.6}, "methods_on_its_sign": "they agree"}, {"reaction": "HCl(g) → Cl(surface) + 1/2 H₂(g)", "mean_from_the_starting_surface": {"r²SCAN+rVV10": -1.58, "RPBE": -0.93, "rev-vdW-DF2": -1.32}, "methods_on_its_sign": "they agree"}], "taking_off_an_atom": {"about": "The energy to take one atom of the surface into the gas, alone or with ligands from within 5 Å. PET-MAD-S ranked up to 12 unlike atoms that have enough within that reach, mostly with only their own and the nearest others, and DFT relaxed what the easiest of those left behind. That had no further search, so each value is an upper bound on its reaction's energy in this cell. A lone atom was taken from a modified site. Bonds and moves are net changes, since a like atom can drop into the hole. Only these products were tried.", "from_this_surface": [{"leaves_as": "Cu(g)", "its_unpaired_electrons_in_r²SCAN+rVV10": 1, "energy_eV": {"r²SCAN+rVV10": 4.53, "RPBE": 3.34, "rev-vdW-DF2": 3.93}, "methods_on_the_sign": "they agree", "bonds_cut": {"Cu–Cu": 7, "Cu–Cl": 1}, "net_bonds_gained_by_the_rest": {"Cu–Cl": 1}, "atoms_tried": 1, "largest_move_of_the_rest_Å": 1.94}, {"leaves_as": "CuCl(g)", "its_unpaired_electrons_in_r²SCAN+rVV10": 0, "energy_eV": {"r²SCAN+rVV10": 4.43, "RPBE": 2.85, "rev-vdW-DF2": 3.73}, "methods_on_the_sign": "they agree", "bonds_cut": {"Cu–Cu": 7, "Cu–Cl": 1}, "its_ligands": "It had 1 of its 1 ligand already.", "atoms_tried": 4, "largest_move_of_the_rest_Å": 0.12}], "from_the_starting_surface": [{"leaves_as": "Cu(g)", "its_unpaired_electrons_in_r²SCAN+rVV10": 1, "energy_eV": {"r²SCAN+rVV10": 4.51, "RPBE": 3.31, "rev-vdW-DF2": 3.91}, "methods_on_the_sign": "they agree", "bonds_cut": {"Cu–Cu": 7}, "atoms_tried": 3, "largest_move_of_the_rest_Å": 0.06}]}, "the_modified_layer": {"about": "All in r²SCAN+rVV10, as means over each group. For the surface's own atoms, two numbers are the values before and after the modification. Bonds are judged by distance. A back bond joins two of the starting surface's atoms, other than H and terminal groups, and counts as broken once it's 25% longer or another atom has gone into it. ICOHP (more negative for a stronger covalent bond, and not a bond energy) and the bond order ICOBI come from our DFT code's own, still provisional projection, and compare only between bonds of the same elements. Bader's charges are left out where their basins are in doubt. Löwdin's depend on the projection, and show only trends.", "added_atoms": [{"atoms": "1 Cl, bonded to 2 Cu", "height_over_those_Å": 1.83, "Bader_charge_e": -0.57, "Löwdin_charge_e": -0.52, "Cl–Cu": {"length_Å": 2.239, "ICOHP_eV": -1.8, "ICOBI": 0.24}}], "lowest_and_highest_added_atom_over_the_starting_top_Å": [1.92, 1.92], "mean_distance_to_the_nearest_like_added_atom_Å": {"Cl": 7.12}, "the_surface's_atoms": [{"atoms": "2 Cu, bonded to 1 Cl of the added atoms", "rise_Å": 0.09, "Bader_charge_e": [0.0, 0.21], "change_of_Löwdin_charge_e": 0.2, "back_bonds_an_atom": {"before": 7.0, "kept": 7.0}, "kept_back_bonds": {"to": "Cu", "length_Å": [2.474, 2.517], "ICOHP_eV": [-0.93, -0.84], "ICOBI": [0.142, 0.127]}}], "broken_back_bonds_in_the_cell": 0}, "levels_eV": {"work_function_before_and_after": {"r²SCAN+rVV10": [4.54, 5.02], "RPBE": [4.3, 4.78], "rev-vdW-DF2": [4.73, 5.16]}, "its_change": {"r²SCAN+rVV10": 0.47, "RPBE": 0.48, "rev-vdW-DF2": 0.44}}, "other_structures": {"others_that_r²SCAN+rVV10_relaxed_to_within_0.01_to_0.2_eV_a_cell": 0, "some_with_other_sites_or_bonds (which needn't be the next lowest)": [{"r²SCAN+rVV10_energy_above_this_one_eV_a_cell": 0.6, "added_atoms": "1 Cl bonded to 3 Cu. Broken bonds of the surface's own: 9. New ones: 5."}]}, "structure": {"about": "Relaxed in r²SCAN+rVV10, in Cartesian Å, and without its 32 deepest atoms.", "cell": [[10.07, 0.0, 0.0], [0.0, 7.121, 0.0], [0.0, 0.0, 28.0]], "added": ["Cl 1.26 3.56 12.65"], "others": ["Cu 2.54 3.56 10.81", "Cu 10.04 3.56 10.81", "Cu 5.03 0.00 10.71", "Cu 7.55 0.00 10.71", "Cu 5.05 3.56 10.71", "Cu 7.54 3.56 10.71", "Cu 2.52 0.00 10.70", "Cu 10.06 0.00 10.70", "Cu 3.78 5.33 9.58", "Cu 8.81 5.33 9.58", "Cu 8.81 1.79 9.58", "Cu 3.78 1.79 9.58", "Cu 6.29 5.35 9.57", "Cu 6.29 1.77 9.57", "Cu 1.26 5.34 9.55", "Cu 1.26 1.78 9.55", "Cu 2.52 3.56 8.31", "Cu 10.06 3.56 8.31", "Cu 7.55 3.56 8.27", "Cu 5.04 3.56 8.27", "Cu 10.06 7.12 8.27", "Cu 2.52 7.12 8.27", "Cu 7.55 7.12 8.26", "Cu 5.03 7.12 8.26", "Cu 1.26 5.33 7.03", "Cu 1.26 1.79 7.03", "Cu 6.29 1.78 7.03", "Cu 6.29 5.34 7.03", "Cu 3.78 5.34 7.03", "Cu 8.81 1.78 7.03", "Cu 8.81 5.34 7.03", "Cu 3.78 1.78 7.03"]}, "run_times": ["r²SCAN+rVV10 relaxation of the starting surface in our DFT code, with other functionals' single points (64 atoms): 1,625 s on 16 vCPUs (AMD EPYC).", "r²SCAN+rVV10 relaxations of a gas in our DFT code, with other functionals' single points, 6 runs (1 to 2 atoms): 29 to 339 s each on 8 vCPUs (AMD EPYC).", "relaxations with the treatment undone, on the learned potential PET-MAD-S (1.6): 27 s on 32 vCPUs (Intel Xeon).", "r²SCAN+rVV10 relaxations of the surfaces that products leave behind, in our DFT code, with other functionals' single points, 2 runs (63 to 64 atoms): 877 to 1,117 s each on 32 vCPUs (AMD EPYC).", "basin hopping on the learned potentials PET-MAD-XS and PET-MAD-S (1.6), 2 runs (65 atoms): 434 to 453 s each on 16 vCPUs (AMD EPYC).", "r²SCAN+rVV10 relaxations of a coverage's candidates in our DFT code, with other functionals' single points (65 atoms): 3,808 s on 32 vCPUs (Intel Xeon).", "relaxations with a learned potential, and not DFT (65 atoms): 1 s on one shared H100."]}